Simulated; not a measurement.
{"material": "amorphous Mg₀.₇B₀.₃O₀.₉₉N₀.₁₁ on GaN", "family": "amorphous insulators on GaN and silicon carbide", "design": {"channel": "GaN", "host": "Mg", "guest": "B", "share": 0.3, "nitrogen": 0.1}, "what": "one periodic stack of amorphous Mg₀.₇B₀.₃O₀.₉₉N₀.₁₁ and GaN(0001), with two interfaces", "formula": "Ga120Mg47B20H18N128O74", "method": "Quenched from the melt with the learned potential PET-MAD, and partly relaxed in r²SCAN with the channel's inner planes held. The barriers use this stack's line-up, HSE06 edges for the channel, and dielectric-dependent PBE0 edges for the vibrating glass. The channel is two mirrored halves, whose backs are capped with hydrogen and face each other across a gap.", "check_against_measurements": {"summary": "Barriers for holes were compared with 18 photoemission values from three groups, mostly of simple oxides on GaN. A change of insulator within one group's values was 0.63 eV off, against 1.03 eV for predicting no change, but among the metal oxides alone it was hardly better than predicting no change. Barriers for electrons failed the same check (1.6 eV off, no better than no change), and oxynitrides, the interface's own dipole and the other properties are unchecked.", "properties": {"barrier for holes": {"bar": "missed, with an error in a change of 0.63 eV, where 0.5 was allowed and predicting no change gives 1.03", "least_change_taken_as_resolved": "0.65 eV"}}, "failed": {"barrier for electrons": "an error in a change of 1.63 eV, against a bar of 0.50 and 1.60 for predicting no change"}}, "known_limit": "Against 12 measured cases on GaN and SiC, ten of this method's conduction edges were within about 0.8 eV, as often high as low. MgO's was about 3 eV too low, and that of an oxide of Al and Ti 1.5 eV too high. So a change in the barrier for electrons between insulators was no better than predicting none.", "caveats": ["By our own rule, a cell is partly crystallised if its cations' strongest Bragg peak is over half a perfect crystal's. Glassy ones have 0.15 to 0.4 of it, and some lie between.", "The hybrid's gaps of these glasses can miss those of real films by about 2 eV either way. Silica's is 9.9 eV against a measured 8.9 (Afanas'ev and Stesmans, 2000), and MgO's barriers on GaN are 2.3 eV for holes and 0.1 for electrons, against a measured 1.2 and 2.8 (Supardan and colleagues, 2019)."], "why_null": "On GaN, this method put the conduction edge about 3 eV too low for MgO, and 1.5 eV too high for an oxide of Al and Ti, so it gives no barrier for electrons for insulators like those.", "against_photoemission": "This very pair wasn't compared. In the check's MgO on GaN, the insulator's conduction edge over the channel's valence edge is 2.91 eV below one group's measured value, and the barrier for holes is 1.12 eV above one group's measured value. Nitrogen moves the valence edge, and this design may miss by another amount.", "quench_ps": 13.8, "partly_crystallised": false, "strongest_bragg_peak_of_the_cations": 0.142, "barriers_ev": {"electrons": null, "holes": 1.078}, "r2scan_gap_at_one_k_point_ev": 1.024, "largest_force_left_ev_angstrom": 0.038, "structure_from_learned_potential": {"lattice_angstrom": [[9.567, 5.524, 0.0], [-9.567, 5.524, 0.0], [0.0, 0.0, 46.718]], "sites_fractional": [["Ga", 0.9984, 0.5028, 0.6005], ["Ga", 0.1595, 0.8352, 0.6021], ["Ga", 0.9983, 0.0033, 0.5919], ["Ga", 0.1616, 0.3357, 0.6021], ["Ga", 0.3303, 0.6669, 0.5987], ["Ga", 0.3336, 0.1684, 0.6018], ["Ga", 0.4908, 0.5042, 0.6035], ["Ga", 0.6684, 0.833, 0.6043], ["Ga", 0.5021, 0.0053, 0.6001], ["Ga", 0.6634, 0.3383, 0.6011], ["Ga", 0.8336, 0.6688, 0.5999], ["Ga", 0.8272, 0.1708, 0.5973], ["N", 0.1647, 0.6708, 0.5868], ["N", 0.3314, 1.0, 0.588], ["N", 0.1673, 0.17, 0.587], ["N", 0.3264, 0.4988, 0.5861], ["N", 0.5031, 0.8362, 0.5883], ["N", 0.4953, 0.3389, 0.5878], ["N", 0.6639, 0.6667, 0.5882], ["N", 0.829, 0.0012, 0.5868], ["N", 0.6621, 0.1719, 0.5851], ["N", 0.8324, 0.5026, 0.5866], ["N", 0.9961, 0.8356, 0.585], ["N", 0.997, 0.3351, 0.5865], ["Ga", 0.1663, 0.6671, 0.5451], ["Ga", 0.333, 0.9999, 0.5457], ["Ga", 0.1696, 0.1697, 0.5444], ["Ga", 0.3332, 0.4995, 0.545], ["Ga", 0.501, 0.8339, 0.5457], ["Ga", 0.4998, 0.3349, 0.5459], ["Ga", 0.6655, 0.6661, 0.546], ["Ga", 0.8301, 0.9991, 0.5441], ["Ga", 0.6653, 0.1678, 0.5442], ["Ga", 0.833, 0.4997, 0.545], ["Ga", 0.9998, 0.8314, 0.5436], ["Ga", 0.0008, 0.3345, 0.5449], ["N", 0.0, 0.5, 0.5313], ["N", 0.1667, 0.8333, 0.5313], ["N", 0.0, 0.0, 0.5313], ["N", 0.1667, 0.3333, 0.5313], ["N", 0.3333, 0.6667, 0.5313], ["N", 0.3333, 0.1667, 0.5313], ["N", 0.5, 0.5, 0.5313], ["N", 0.6667, 0.8333, 0.5313], ["N", 0.5, 0.0, 0.5313], ["N", 0.6667, 0.3333, 0.5313], ["N", 0.8333, 0.6667, 0.5313], ["N", 0.8333, 0.1667, 0.5313], ["Ga", 0.0, 0.5, 0.4894], ["Ga", 0.1667, 0.8333, 0.4894], ["Ga", 0.0, 0.0, 0.4894], ["Ga", 0.1667, 0.3333, 0.4894], ["Ga", 0.3333, 0.6667, 0.4894], ["Ga", 0.3333, 0.1667, 0.4894], ["Ga", 0.5, 0.5, 0.4894], ["Ga", 0.6667, 0.8333, 0.4894], ["Ga", 0.5, 0.0, 0.4894], ["Ga", 0.6667, 0.3333, 0.4894], ["Ga", 0.8333, 0.6667, 0.4894], ["Ga", 0.8333, 0.1667, 0.4894], ["N", 0.1667, 0.6667, 0.4757], ["N", 0.3333, 1.0, 0.4757], ["N", 0.1667, 0.1667, 0.4757], ["N", 0.3333, 0.5, 0.4757], ["N", 0.5, 0.8333, 0.4757], ["N", 0.5, 0.3333, 0.4757], ["N", 0.6667, 0.6667, 0.4757], ["N", 0.8333, 1.0, 0.4757], ["N", 0.6667, 0.1667, 0.4757], ["N", 0.8333, 0.5, 0.4757], ["N", 0.0, 0.8333, 0.4757], ["N", 1.0, 0.3333, 0.4757], ["Ga", 0.1667, 0.6667, 0.4338], ["Ga", 0.3333, 1.0, 0.4338], ["Ga", 0.1667, 0.1667, 0.4338], ["Ga", 0.3333, 0.5, 0.4338], ["Ga", 0.5, 0.8333, 0.4338], ["Ga", 0.5, 0.3333, 0.4338], ["Ga", 0.6667, 0.6667, 0.4338], ["Ga", 0.8333, 1.0, 0.4338], ["Ga", 0.6667, 0.1667, 0.4338], ["Ga", 0.8333, 0.5, 0.4338], ["Ga", 0.0, 0.8333, 0.4338], ["Ga", 1.0, 0.3333, 0.4338], ["N", 0.0, 0.5, 0.4201], ["N", 0.1667, 0.8333, 0.4201], ["N", 0.0, 0.0, 0.4201], ["N", 0.1667, 0.3333, 0.4201], ["N", 0.3333, 0.6667, 0.4201], ["N", 0.3333, 0.1667, 0.4201], ["N", 0.5, 0.5, 0.4201], ["N", 0.6667, 0.8333, 0.4201], ["N", 0.5, 0.0, 0.4201], ["N", 0.6667, 0.3333, 0.4201], ["N", 0.8333, 0.6667, 0.4201], ["N", 0.8333, 0.1667, 0.4201], ["Ga", 0.0, 0.5, 0.3782], ["Ga", 0.1667, 0.8333, 0.3782], ["Ga", 0.0, 0.0, 0.3782], ["Ga", 0.1667, 0.3333, 0.3782], ["Ga", 0.3333, 0.6667, 0.3782], ["Ga", 0.3333, 0.1667, 0.3782], ["Ga", 0.5, 0.5, 0.3782], ["Ga", 0.6667, 0.8333, 0.3782], ["Ga", 0.5, 0.0, 0.3782], ["Ga", 0.6667, 0.3333, 0.3782], ["Ga", 0.8333, 0.6667, 0.3782], ["Ga", 0.8333, 0.1667, 0.3782], ["N", 0.1667, 0.6667, 0.3645], ["N", 0.3333, 1.0, 0.3645], ["N", 0.1667, 0.1667, 0.3645], ["N", 0.3333, 0.5, 0.3645], ["N", 0.5, 0.8333, 0.3645], ["N", 0.5, 0.3333, 0.3645], ["N", 0.6667, 0.6667, 0.3645], ["N", 0.8333, 1.0, 0.3645], ["N", 0.6667, 0.1667, 0.3645], ["N", 0.8333, 0.5, 0.3645], ["N", 0.0, 0.8333, 0.3645], ["N", 1.0, 0.3333, 0.3645], ["H", 0.3333, 1.0, 0.3427], ["H", 0.1667, 0.1667, 0.3427], ["H", 0.3333, 0.5, 0.3427], ["H", 0.5, 0.8333, 0.3427], ["H", 0.6667, 0.6667, 0.3427], ["H", 0.6667, 0.1667, 0.3427], ["H", 0.8333, 0.5, 0.3427], ["H", 0.0, 0.8333, 0.3427], ["H", 1.0, 0.3333, 0.3427], ["Ga", 0.0091, 0.5028, 0.9979], ["Ga", 0.167, 0.8282, 0.0006], ["Ga", 0.0096, 0.0004, 0.0005], ["Ga", 0.1798, 0.3365, 0.0006], ["Ga", 0.3454, 0.6761, 0.0007], ["Ga", 0.3424, 0.1705, 0.0022], ["Ga", 0.5128, 0.5064, 0.0025], ["Ga", 0.675, 0.8458, 0.001], ["Ga", 0.4994, 0.0052, 0.0005], ["Ga", 0.6752, 0.3339, 0.9958], ["Ga", 0.8377, 0.6719, 0.0004], ["Ga", 0.8431, 0.1666, 0.0042], ["N", 0.1721, 0.6631, 0.014], ["N", 0.3318, 0.999, 0.0149], ["N", 0.1749, 0.1698, 0.0145], ["N", 0.3439, 0.5058, 0.0137], ["N", 0.5082, 0.8436, 0.0143], ["N", 0.5129, 0.3378, 0.0137], ["N", 0.6731, 0.6774, 0.0142], ["N", 0.8437, 0.0012, 0.0154], ["N", 0.6728, 0.1687, 0.0128], ["N", 0.8404, 0.5022, 0.0113], ["N", 0.0029, 0.8325, 0.0145], ["N", 0.0103, 0.338, 0.0132], ["Ga", 0.1668, 0.6658, 0.0555], ["Ga", 0.3326, 0.9993, 0.0561], ["Ga", 0.1674, 0.1668, 0.056], ["Ga", 0.3345, 0.5009, 0.0557], ["Ga", 0.501, 0.8348, 0.0559], ["Ga", 0.5024, 0.3337, 0.0556], ["Ga", 0.668, 0.6687, 0.056], ["Ga", 0.8346, 0.9992, 0.0566], ["Ga", 0.6664, 0.1673, 0.0553], ["Ga", 0.8342, 0.4997, 0.0544], ["Ga", 0.0004, 0.8333, 0.0558], ["Ga", 0.0023, 0.3354, 0.0556], ["N", 0.0, 0.5, 0.0693], ["N", 0.1667, 0.8333, 0.0693], ["N", 0.0, 0.0, 0.0693], ["N", 0.1667, 0.3333, 0.0693], ["N", 0.3333, 0.6667, 0.0693], ["N", 0.3333, 0.1667, 0.0693], ["N", 0.5, 0.5, 0.0693], ["N", 0.6667, 0.8333, 0.0693], ["N", 0.5, 0.0, 0.0693], ["N", 0.6667, 0.3333, 0.0693], ["N", 0.8333, 0.6667, 0.0693], ["N", 0.8333, 0.1667, 0.0693], ["Ga", 0.0, 0.5, 0.1112], ["Ga", 0.1667, 0.8333, 0.1112], ["Ga", 0.0, 0.0, 0.1112], ["Ga", 0.1667, 0.3333, 0.1112], ["Ga", 0.3333, 0.6667, 0.1112], ["Ga", 0.3333, 0.1667, 0.1112], ["Ga", 0.5, 0.5, 0.1112], ["Ga", 0.6667, 0.8333, 0.1112], ["Ga", 0.5, 0.0, 0.1112], ["Ga", 0.6667, 0.3333, 0.1112], ["Ga", 0.8333, 0.6667, 0.1112], ["Ga", 0.8333, 0.1667, 0.1112], ["N", 0.1667, 0.6667, 0.1249], ["N", 0.3333, 1.0, 0.1249], ["N", 0.1667, 0.1667, 0.1249], ["N", 0.3333, 0.5, 0.1249], ["N", 0.5, 0.8333, 0.1249], ["N", 0.5, 0.3333, 0.1249], ["N", 0.6667, 0.6667, 0.1249], ["N", 0.8333, 1.0, 0.1249], ["N", 0.6667, 0.1667, 0.1249], ["N", 0.8333, 0.5, 0.1249], ["N", 0.0, 0.8333, 0.1249], ["N", 1.0, 0.3333, 0.1249], ["Ga", 0.1667, 0.6667, 0.1668], ["Ga", 0.3333, 1.0, 0.1668], ["Ga", 0.1667, 0.1667, 0.1668], ["Ga", 0.3333, 0.5, 0.1668], ["Ga", 0.5, 0.8333, 0.1668], ["Ga", 0.5, 0.3333, 0.1668], ["Ga", 0.6667, 0.6667, 0.1668], ["Ga", 0.8333, 1.0, 0.1668], ["Ga", 0.6667, 0.1667, 0.1668], ["Ga", 0.8333, 0.5, 0.1668], ["Ga", 0.0, 0.8333, 0.1668], ["Ga", 1.0, 0.3333, 0.1668], ["N", 0.0, 0.5, 0.1805], ["N", 0.1667, 0.8333, 0.1805], ["N", 0.0, 0.0, 0.1805], ["N", 0.1667, 0.3333, 0.1805], ["N", 0.3333, 0.6667, 0.1805], ["N", 0.3333, 0.1667, 0.1805], ["N", 0.5, 0.5, 0.1805], ["N", 0.6667, 0.8333, 0.1805], ["N", 0.5, 0.0, 0.1805], ["N", 0.6667, 0.3333, 0.1805], ["N", 0.8333, 0.6667, 0.1805], ["N", 0.8333, 0.1667, 0.1805], ["Ga", 0.0, 0.5, 0.2224], ["Ga", 0.1667, 0.8333, 0.2224], ["Ga", 0.0, 0.0, 0.2224], ["Ga", 0.1667, 0.3333, 0.2224], ["Ga", 0.3333, 0.6667, 0.2224], ["Ga", 0.3333, 0.1667, 0.2224], ["Ga", 0.5, 0.5, 0.2224], ["Ga", 0.6667, 0.8333, 0.2224], ["Ga", 0.5, 0.0, 0.2224], ["Ga", 0.6667, 0.3333, 0.2224], ["Ga", 0.8333, 0.6667, 0.2224], ["Ga", 0.8333, 0.1667, 0.2224], ["N", 0.1667, 0.6667, 0.2361], ["N", 0.3333, 1.0, 0.2361], ["N", 0.1667, 0.1667, 0.2361], ["N", 0.3333, 0.5, 0.2361], ["N", 0.5, 0.8333, 0.2361], ["N", 0.5, 0.3333, 0.2361], ["N", 0.6667, 0.6667, 0.2361], ["N", 0.8333, 1.0, 0.2361], ["N", 0.6667, 0.1667, 0.2361], ["N", 0.8333, 0.5, 0.2361], ["N", 0.0, 0.8333, 0.2361], ["N", 1.0, 0.3333, 0.2361], ["H", 0.3333, 1.0, 0.2579], ["H", 0.1667, 0.1667, 0.2579], ["H", 0.3333, 0.5, 0.2579], ["H", 0.5, 0.8333, 0.2579], ["H", 0.6667, 0.6667, 0.2579], ["H", 0.6667, 0.1667, 0.2579], ["H", 0.8333, 0.5, 0.2579], ["H", 0.0, 0.8333, 0.2579], ["H", 1.0, 0.3333, 0.2579], ["O", 0.1576, 0.3622, 0.7021], ["Mg", 0.1852, 0.015, 0.666], ["B", 0.7808, 0.0787, 0.7668], ["O", 0.4568, 0.2736, 0.8286], ["B", 0.7513, 0.5693, 0.7152], ["Mg", 0.8502, 0.4572, 0.8678], ["O", 0.1587, 0.2465, 0.8605], ["O", 0.1566, 0.5409, 0.8118], ["Mg", 0.2412, 0.5183, 0.9441], ["O", 0.6168, 0.7873, 0.747], ["N", 0.8232, 0.0395, 0.7892], ["O", 0.5429, 0.5196, 0.8559], ["O", 0.0334, 0.438, 0.7555], ["O", 0.4295, 0.8341, 0.9077], ["Mg", 0.0877, 0.8982, 0.9397], ["Mg", 0.8492, 0.9476, 0.6765], ["Mg", 0.3874, 0.3543, 0.9404], ["O", 0.6613, 0.0279, 0.8543], ["Mg", 0.5488, 0.0924, 0.7485], ["Mg", 0.3092, 0.8234, 0.9399], ["O", 0.6923, 0.8357, 0.6433], ["O", 0.8756, 0.6421, 0.8703], ["Mg", 0.1654, 0.9202, 0.8021], ["O", 0.4822, 0.6937, 0.8003], ["O", 0.1155, 0.6483, 0.6996], ["O", 0.546, 0.0395, 0.6396], ["Mg", 0.2467, 0.2015, 0.8297], ["Mg", 0.7734, 0.1781, 0.7036], ["B", 0.6794, 0.5821, 0.9492], ["O", 0.0377, 0.2944, 0.81], ["B", 0.9848, 0.7918, 0.6536], ["O", 0.6785, 0.8981, 0.9612], ["O", 0.3784, 0.1851, 0.9624], ["Mg", 0.1052, 0.8276, 0.7117], ["N", 0.3761, 0.5348, 0.9126], ["Mg", 0.6133, 0.4716, 0.8213], ["Mg", 0.3051, 0.6508, 0.8915], ["Mg", 0.053, 0.189, 0.7772], ["Mg", 0.5104, 0.2103, 0.6623], ["Mg", 0.8411, 0.7418, 0.9011], ["O", 0.0934, 0.1009, 0.7438], ["O", 0.1454, 0.3213, 0.6407], ["B", 0.6633, 0.742, 0.7248], ["O", 0.8211, 0.5289, 0.8016], ["Mg", 0.6283, 0.1876, 0.8499], ["Mg", 0.5608, 0.5969, 0.8931], ["O", 0.8043, 0.6722, 0.9612], ["Mg", 0.3313, 0.7369, 0.8136], ["O", 0.6624, 0.3475, 0.6397], ["O", 0.8048, 0.1643, 0.6368], ["O", 0.8291, 0.3211, 0.8366], ["O", 0.3672, 0.6968, 0.962], ["O", 0.7427, 0.1228, 0.7449], ["B", 0.4481, 0.9994, 0.7946], ["N", 0.4663, 0.5285, 0.6433], ["Mg", 0.1528, 0.6752, 0.6569], ["Mg", 0.8324, 0.2737, 0.9404], ["O", 0.4229, 0.054, 0.8653], ["N", 0.9798, 0.86, 0.6791], ["O", 0.8648, 0.1444, 0.9644], ["O", 0.453, 0.0103, 0.962], ["O", 0.0565, 0.2242, 0.9053], ["O", 0.8716, 0.3625, 0.689], ["Mg", 0.2497, 0.0526, 0.8902], ["Mg", 0.7468, 0.98, 0.8863], ["O", 0.1435, 0.9162, 0.7562], ["Mg", 0.026, 0.8224, 0.858], ["Mg", 0.4359, 0.2458, 0.785], ["B", 0.1683, 0.4662, 0.7546], ["O", 0.0277, 0.0053, 0.9618], ["O", 0.4119, 0.2248, 0.7414], ["O", 0.6837, 0.0299, 0.6765], ["O", 0.7369, 0.5509, 0.6874], ["O", 0.2124, 0.3708, 0.7608], ["Mg", 0.9771, 0.3207, 0.658], ["Mg", 0.7163, 0.5526, 0.767], ["O", 0.2963, 0.0017, 0.9277], ["O", 0.446, 0.8911, 0.7116], ["O", 0.9193, 0.0807, 0.865], ["O", 0.2084, 0.3376, 0.9609], ["Mg", 0.5306, 0.7665, 0.931], ["Mg", 0.3161, 0.3262, 0.6605], ["Mg", 0.3951, 0.5107, 0.7803], ["Mg", 0.2376, 0.566, 0.7047], ["Mg", 0.6727, 0.6542, 0.6616], ["O", 0.3611, 0.2609, 0.9021], ["Mg", 0.9465, 0.436, 0.8038], ["O", 0.6994, 0.3236, 0.957], ["O", 0.8546, 0.683, 0.6399], ["B", 0.3265, 0.0041, 0.8426], ["O", 0.6888, 0.7927, 0.9015], ["Mg", 0.0472, 0.1683, 0.9443], ["O", 0.4487, 0.914, 0.7729], ["Mg", 0.6797, 0.8167, 0.7885], ["N", 0.199, 0.0038, 0.8458], ["O", 0.3341, 0.1693, 0.6413], ["O", 0.0181, 0.4612, 0.9566], ["O", 0.371, 0.7098, 0.8536], ["N", 0.529, 0.1436, 0.7071], ["B", 0.0858, 0.2245, 0.6919], ["O", 0.286, 0.4192, 0.8176], ["O", 0.6842, 0.7927, 0.6979], ["Mg", 0.2615, 0.2672, 0.7256], ["O", 0.2881, 0.9666, 0.6948], ["O", 0.9012, 0.4373, 0.9125], ["Mg", 0.8496, 0.1465, 0.8318], ["Mg", 0.4874, 0.3199, 0.8694], ["B", 0.0214, 0.5127, 0.9282], ["O", 0.9449, 0.1526, 0.6884], ["O", 0.5352, 0.1401, 0.7886], ["O", 0.4043, 0.635, 0.6824], ["B", 0.8726, 0.6734, 0.8058], ["O", 0.7768, 0.7114, 0.7968], ["Mg", 0.6983, 0.392, 0.9184], ["O", 0.2048, 0.1132, 0.7877], ["O", 0.2819, 0.5959, 0.7463], ["O", 0.55, 0.51, 0.9627], ["B", 0.4171, 0.996, 0.7036], ["O", 0.6786, 0.5554, 0.9203], ["O", 0.9982, 0.4993, 0.6401], ["B", 0.756, 0.0276, 0.949], ["O", 0.3215, 0.6564, 0.6388], ["Mg", 0.437, 0.5922, 0.8373], ["Mg", 0.4385, 0.7836, 0.7461], ["N", 0.3523, 0.936, 0.8175], ["O", 0.1477, 0.606, 0.9177], ["B", 0.0398, 0.1776, 0.8768], ["B", 0.1478, 0.0396, 0.7601], ["O", 0.0011, 0.7594, 0.8159], ["O", 0.5312, 0.4496, 0.7824], ["O", 0.6872, 0.6329, 0.7311], ["B", 0.3965, 0.6008, 0.6533], ["O", 0.7426, 0.0705, 0.9229], ["O", 0.4432, 0.3046, 0.6935], ["Mg", 0.8251, 0.4737, 0.6614], ["Mg", 0.5443, 0.8371, 0.6808], ["B", 0.1615, 0.4187, 0.8141], ["O", 0.1714, 0.1708, 0.6868], ["Mg", 0.4733, 0.9052, 0.8685], ["B", 0.3805, 0.0711, 0.9503], ["N", 0.1211, 0.8283, 0.641], ["O", 0.8194, 0.5301, 0.7344], ["Mg", 0.2585, 0.355, 0.8928], ["O", 0.6574, 0.3259, 0.8801], ["Mg", 0.9598, 0.4877, 0.7207], ["B", 0.6784, 0.0772, 0.65], ["O", 0.039, 0.8945, 0.8999], ["O", 0.1414, 0.7891, 0.9629], ["B", 0.4633, 0.2294, 0.7141]]}, "structure_after_r2scan": {"lattice_angstrom": [[9.567, 5.524, 0.0], [-9.567, 5.524, 0.0], [0.0, 0.0, 46.718]], "sites_fractional": [["Ga", 0.9974, 0.5002, 0.6006], ["Ga", 0.1602, 0.8339, 0.6022], ["Ga", 0.9982, 0.0016, 0.5931], ["Ga", 0.1606, 0.333, 0.6012], ["Ga", 0.3301, 0.6644, 0.599], ["Ga", 0.3333, 0.1659, 0.6022], ["Ga", 0.4904, 0.5003, 0.6029], ["Ga", 0.6662, 0.829, 0.6043], ["Ga", 0.5033, 0.0039, 0.6004], ["Ga", 0.6624, 0.3361, 0.6009], ["Ga", 0.8335, 0.6673, 0.6], ["Ga", 0.8281, 0.1693, 0.598], ["N", 0.1645, 0.6687, 0.587], ["N", 0.3326, 0.9988, 0.5882], ["N", 0.1676, 0.1672, 0.5868], ["N", 0.3262, 0.4974, 0.5858], ["N", 0.5021, 0.8343, 0.5883], ["N", 0.4942, 0.3352, 0.5875], ["N", 0.664, 0.6645, 0.5879], ["N", 0.8285, 0.9989, 0.5872], ["N", 0.6631, 0.1703, 0.5854], ["N", 0.8319, 0.501, 0.5867], ["N", 0.9962, 0.8342, 0.5853], ["N", 0.9959, 0.3334, 0.5862], ["Ga", 0.1663, 0.6668, 0.5454], ["Ga", 0.3334, 1.0, 0.5459], ["Ga", 0.1694, 0.169, 0.5446], ["Ga", 0.333, 0.4995, 0.545], ["Ga", 0.5008, 0.8337, 0.5459], ["Ga", 0.4994, 0.3343, 0.5459], ["Ga", 0.6657, 0.6659, 0.5461], ["Ga", 0.8304, 0.999, 0.5446], ["Ga", 0.6655, 0.1677, 0.5445], ["Ga", 0.833, 0.4996, 0.5452], ["Ga", 0.9996, 0.8316, 0.5439], ["Ga", 0.0004, 0.3343, 0.5449], ["N", 0.0, 0.5, 0.5313], ["N", 0.1667, 0.8333, 0.5313], ["N", 0.0, 0.0, 0.5313], ["N", 0.1667, 0.3333, 0.5313], ["N", 0.3333, 0.6667, 0.5313], ["N", 0.3333, 0.1667, 0.5313], ["N", 0.5, 0.5, 0.5313], ["N", 0.6667, 0.8333, 0.5313], ["N", 0.5, 0.0, 0.5313], ["N", 0.6667, 0.3333, 0.5313], ["N", 0.8333, 0.6667, 0.5313], ["N", 0.8333, 0.1667, 0.5313], ["Ga", 0.0, 0.5, 0.4894], ["Ga", 0.1667, 0.8333, 0.4894], ["Ga", 0.0, 0.0, 0.4894], ["Ga", 0.1667, 0.3333, 0.4894], ["Ga", 0.3333, 0.6667, 0.4894], ["Ga", 0.3333, 0.1667, 0.4894], ["Ga", 0.5, 0.5, 0.4894], ["Ga", 0.6667, 0.8333, 0.4894], ["Ga", 0.5, 0.0, 0.4894], ["Ga", 0.6667, 0.3333, 0.4894], ["Ga", 0.8333, 0.6667, 0.4894], ["Ga", 0.8333, 0.1667, 0.4894], ["N", 0.1667, 0.6667, 0.4757], ["N", 0.3333, 1.0, 0.4757], ["N", 0.1667, 0.1667, 0.4757], ["N", 0.3333, 0.5, 0.4757], ["N", 0.5, 0.8333, 0.4757], ["N", 0.5, 0.3333, 0.4757], ["N", 0.6667, 0.6667, 0.4757], ["N", 0.8333, 1.0, 0.4757], ["N", 0.6667, 0.1667, 0.4757], ["N", 0.8333, 0.5, 0.4757], ["N", 0.0, 0.8333, 0.4757], ["N", 1.0, 0.3333, 0.4757], ["Ga", 0.1667, 0.6667, 0.4338], ["Ga", 0.3333, 1.0, 0.4338], ["Ga", 0.1667, 0.1667, 0.4338], ["Ga", 0.3333, 0.5, 0.4338], ["Ga", 0.5, 0.8333, 0.4338], ["Ga", 0.5, 0.3333, 0.4338], ["Ga", 0.6667, 0.6667, 0.4338], ["Ga", 0.8333, 1.0, 0.4338], ["Ga", 0.6667, 0.1667, 0.4338], ["Ga", 0.8333, 0.5, 0.4338], ["Ga", 0.0, 0.8333, 0.4338], ["Ga", 1.0, 0.3333, 0.4338], ["N", 0.0, 0.5, 0.4201], ["N", 0.1667, 0.8333, 0.4201], ["N", 0.0, 0.0, 0.4201], ["N", 0.1667, 0.3333, 0.4201], ["N", 0.3333, 0.6667, 0.4201], ["N", 0.3333, 0.1667, 0.4201], ["N", 0.5, 0.5, 0.4201], ["N", 0.6667, 0.8333, 0.4201], ["N", 0.5, 0.0, 0.4201], ["N", 0.6667, 0.3333, 0.4201], ["N", 0.8333, 0.6667, 0.4201], ["N", 0.8333, 0.1667, 0.4201], ["Ga", 0.0, 0.5, 0.3782], ["Ga", 0.1667, 0.8333, 0.3782], ["Ga", 0.0, 0.0, 0.3782], ["Ga", 0.1667, 0.3333, 0.3782], ["Ga", 0.3333, 0.6667, 0.3782], ["Ga", 0.3333, 0.1667, 0.3782], ["Ga", 0.5, 0.5, 0.3782], ["Ga", 0.6667, 0.8333, 0.3782], ["Ga", 0.5, 0.0, 0.3782], ["Ga", 0.6667, 0.3333, 0.3782], ["Ga", 0.8333, 0.6667, 0.3782], ["Ga", 0.8333, 0.1667, 0.3782], ["N", 0.1667, 0.6667, 0.3645], ["N", 0.3333, 1.0, 0.3645], ["N", 0.1667, 0.1667, 0.3645], ["N", 0.3333, 0.5, 0.3645], ["N", 0.5, 0.8333, 0.3645], ["N", 0.5, 0.3333, 0.3645], ["N", 0.6667, 0.6667, 0.3645], ["N", 0.8333, 1.0, 0.3645], ["N", 0.6667, 0.1667, 0.3645], ["N", 0.8333, 0.5, 0.3645], ["N", 0.0, 0.8333, 0.3645], ["N", 1.0, 0.3333, 0.3645], ["H", 0.3333, 1.0, 0.3427], ["H", 0.1667, 0.1667, 0.3427], ["H", 0.3333, 0.5, 0.3427], ["H", 0.5, 0.8333, 0.3427], ["H", 0.6667, 0.6667, 0.3427], ["H", 0.6667, 0.1667, 0.3427], ["H", 0.8333, 0.5, 0.3427], ["H", 0.0, 0.8333, 0.3427], ["H", 1.0, 0.3333, 0.3427], ["Ga", 0.0043, 0.4997, 0.9974], ["Ga", 0.1624, 0.8244, 0.0005], ["Ga", 0.0053, 0.9973, 0.0004], ["Ga", 0.1746, 0.3327, 0.0005], ["Ga", 0.3405, 0.6722, 0.0005], ["Ga", 0.3383, 0.1674, 0.0017], ["Ga", 0.5078, 0.5028, 0.0025], ["Ga", 0.6705, 0.8421, 0.0007], ["Ga", 0.4949, 0.0016, 0.0], ["Ga", 0.6704, 0.3303, 0.9956], ["Ga", 0.8331, 0.6681, 0.9996], ["Ga", 0.8385, 0.1633, 0.0038], ["N", 0.168, 0.6599, 0.014], ["N", 0.3281, 0.9963, 0.0148], ["N", 0.1713, 0.1667, 0.0144], ["N", 0.3394, 0.5023, 0.0137], ["N", 0.5038, 0.8402, 0.0141], ["N", 0.5085, 0.3344, 0.0137], ["N", 0.6696, 0.6742, 0.014], ["N", 0.8396, 0.9982, 0.0153], ["N", 0.6685, 0.1654, 0.0127], ["N", 0.8363, 0.4993, 0.0112], ["N", 0.9982, 0.8288, 0.0143], ["N", 0.0055, 0.3347, 0.0131], ["Ga", 0.1663, 0.6653, 0.0554], ["Ga", 0.3321, 0.999, 0.0559], ["Ga", 0.1671, 0.1665, 0.0558], ["Ga", 0.3339, 0.5005, 0.0556], ["Ga", 0.5004, 0.8346, 0.0557], ["Ga", 0.5019, 0.3332, 0.0555], ["Ga", 0.6677, 0.6685, 0.0558], ["Ga", 0.8342, 0.9989, 0.0564], ["Ga", 0.6658, 0.1668, 0.0551], ["Ga", 0.8337, 0.4995, 0.0542], ["Ga", 0.9997, 0.8326, 0.0556], ["Ga", 0.0017, 0.335, 0.0554], ["N", 0.0, 0.5, 0.0693], ["N", 0.1667, 0.8333, 0.0693], ["N", 0.0, 0.0, 0.0693], ["N", 0.1667, 0.3333, 0.0693], ["N", 0.3333, 0.6667, 0.0693], ["N", 0.3333, 0.1667, 0.0693], ["N", 0.5, 0.5, 0.0693], ["N", 0.6667, 0.8333, 0.0693], ["N", 0.5, 0.0, 0.0693], ["N", 0.6667, 0.3333, 0.0693], ["N", 0.8333, 0.6667, 0.0693], ["N", 0.8333, 0.1667, 0.0693], ["Ga", 0.0, 0.5, 0.1112], ["Ga", 0.1667, 0.8333, 0.1112], ["Ga", 0.0, 0.0, 0.1112], ["Ga", 0.1667, 0.3333, 0.1112], ["Ga", 0.3333, 0.6667, 0.1112], ["Ga", 0.3333, 0.1667, 0.1112], ["Ga", 0.5, 0.5, 0.1112], ["Ga", 0.6667, 0.8333, 0.1112], ["Ga", 0.5, 0.0, 0.1112], ["Ga", 0.6667, 0.3333, 0.1112], ["Ga", 0.8333, 0.6667, 0.1112], ["Ga", 0.8333, 0.1667, 0.1112], ["N", 0.1667, 0.6667, 0.1249], ["N", 0.3333, 1.0, 0.1249], ["N", 0.1667, 0.1667, 0.1249], ["N", 0.3333, 0.5, 0.1249], ["N", 0.5, 0.8333, 0.1249], ["N", 0.5, 0.3333, 0.1249], ["N", 0.6667, 0.6667, 0.1249], ["N", 0.8333, 1.0, 0.1249], ["N", 0.6667, 0.1667, 0.1249], ["N", 0.8333, 0.5, 0.1249], ["N", 0.0, 0.8333, 0.1249], ["N", 1.0, 0.3333, 0.1249], ["Ga", 0.1667, 0.6667, 0.1668], ["Ga", 0.3333, 1.0, 0.1668], ["Ga", 0.1667, 0.1667, 0.1668], ["Ga", 0.3333, 0.5, 0.1668], ["Ga", 0.5, 0.8333, 0.1668], ["Ga", 0.5, 0.3333, 0.1668], ["Ga", 0.6667, 0.6667, 0.1668], ["Ga", 0.8333, 1.0, 0.1668], ["Ga", 0.6667, 0.1667, 0.1668], ["Ga", 0.8333, 0.5, 0.1668], ["Ga", 0.0, 0.8333, 0.1668], ["Ga", 1.0, 0.3333, 0.1668], ["N", 0.0, 0.5, 0.1805], ["N", 0.1667, 0.8333, 0.1805], ["N", 0.0, 0.0, 0.1805], ["N", 0.1667, 0.3333, 0.1805], ["N", 0.3333, 0.6667, 0.1805], ["N", 0.3333, 0.1667, 0.1805], ["N", 0.5, 0.5, 0.1805], ["N", 0.6667, 0.8333, 0.1805], ["N", 0.5, 0.0, 0.1805], ["N", 0.6667, 0.3333, 0.1805], ["N", 0.8333, 0.6667, 0.1805], ["N", 0.8333, 0.1667, 0.1805], ["Ga", 0.0, 0.5, 0.2224], ["Ga", 0.1667, 0.8333, 0.2224], ["Ga", 0.0, 0.0, 0.2224], ["Ga", 0.1667, 0.3333, 0.2224], ["Ga", 0.3333, 0.6667, 0.2224], ["Ga", 0.3333, 0.1667, 0.2224], ["Ga", 0.5, 0.5, 0.2224], ["Ga", 0.6667, 0.8333, 0.2224], ["Ga", 0.5, 0.0, 0.2224], ["Ga", 0.6667, 0.3333, 0.2224], ["Ga", 0.8333, 0.6667, 0.2224], ["Ga", 0.8333, 0.1667, 0.2224], ["N", 0.1667, 0.6667, 0.2361], ["N", 0.3333, 1.0, 0.2361], ["N", 0.1667, 0.1667, 0.2361], ["N", 0.3333, 0.5, 0.2361], ["N", 0.5, 0.8333, 0.2361], ["N", 0.5, 0.3333, 0.2361], ["N", 0.6667, 0.6667, 0.2361], ["N", 0.8333, 1.0, 0.2361], ["N", 0.6667, 0.1667, 0.2361], ["N", 0.8333, 0.5, 0.2361], ["N", 0.0, 0.8333, 0.2361], ["N", 1.0, 0.3333, 0.2361], ["H", 0.3333, 1.0, 0.2579], ["H", 0.1667, 0.1667, 0.2579], ["H", 0.3333, 0.5, 0.2579], ["H", 0.5, 0.8333, 0.2579], ["H", 0.6667, 0.6667, 0.2579], ["H", 0.6667, 0.1667, 0.2579], ["H", 0.8333, 0.5, 0.2579], ["H", 0.0, 0.8333, 0.2579], ["H", 1.0, 0.3333, 0.2579], ["O", 0.1269, 0.3799, 0.6956], ["Mg", 0.1867, 0.0148, 0.6675], ["B", 0.7669, 0.0611, 0.7684], ["O", 0.4344, 0.2629, 0.8282], ["B", 0.7531, 0.5611, 0.7157], ["Mg", 0.8342, 0.4415, 0.8674], ["O", 0.1408, 0.2421, 0.8591], ["O", 0.1366, 0.5226, 0.8112], ["Mg", 0.2285, 0.509, 0.9438], ["O", 0.6113, 0.7734, 0.7477], ["N", 0.8091, 0.015, 0.7898], ["O", 0.5179, 0.5044, 0.8555], ["O", 0.0337, 0.4158, 0.7514], ["O", 0.417, 0.8219, 0.9071], ["Mg", 0.0777, 0.8895, 0.9397], ["Mg", 0.8493, 0.9477, 0.6787], ["Mg", 0.3763, 0.3491, 0.9393], ["O", 0.6451, 0.0093, 0.8536], ["Mg", 0.542, 0.0931, 0.7517], ["Mg", 0.2993, 0.8156, 0.9394], ["O", 0.682, 0.8248, 0.6434], ["O", 0.857, 0.6261, 0.8706], ["Mg", 0.1448, 0.8976, 0.8025], ["O", 0.4627, 0.677, 0.7992], ["O", 0.1057, 0.6432, 0.6988], ["O", 0.5492, 0.0381, 0.64], ["Mg", 0.2249, 0.1854, 0.8289], ["Mg", 0.7605, 0.1647, 0.7049], ["B", 0.6663, 0.5701, 0.949], ["O", 0.0203, 0.2768, 0.8062], ["B", 0.9859, 0.7938, 0.6532], ["O", 0.669, 0.8886, 0.961], ["O", 0.3701, 0.1792, 0.9619], ["Mg", 0.0954, 0.8172, 0.712], ["N", 0.3625, 0.5222, 0.9126], ["Mg", 0.5904, 0.4651, 0.8201], ["Mg", 0.291, 0.6378, 0.8914], ["Mg", 0.0423, 0.1737, 0.7733], ["Mg", 0.5111, 0.2033, 0.6628], ["Mg", 0.8272, 0.726, 0.902], ["O", 0.0848, 0.0738, 0.7421], ["O", 0.1387, 0.3105, 0.6393], ["B", 0.6658, 0.7354, 0.7257], ["O", 0.8096, 0.5075, 0.8013], ["Mg", 0.6145, 0.171, 0.8484], ["Mg", 0.5462, 0.5854, 0.8923], ["O", 0.7936, 0.6605, 0.9603], ["Mg", 0.3079, 0.7166, 0.813], ["O", 0.6569, 0.3448, 0.6394], ["O", 0.8077, 0.1608, 0.6374], ["O", 0.8184, 0.3023, 0.8374], ["O", 0.3557, 0.6881, 0.9617], ["O", 0.7329, 0.1145, 0.7474], ["B", 0.4348, 0.9828, 0.7957], ["N", 0.4648, 0.5196, 0.6424], ["Mg", 0.1496, 0.6716, 0.6564], ["Mg", 0.821, 0.2635, 0.9398], ["O", 0.408, 0.0406, 0.8642], ["N", 0.9821, 0.8654, 0.6783], ["O", 0.8548, 0.136, 0.964], ["O", 0.4452, 0.0038, 0.9617], ["O", 0.0448, 0.2139, 0.9049], ["O", 0.8499, 0.3459, 0.6879], ["Mg", 0.2368, 0.0389, 0.8898], ["Mg", 0.7314, 0.9659, 0.8861], ["O", 0.121, 0.8854, 0.7576], ["Mg", 0.0075, 0.8076, 0.8583], ["Mg", 0.4234, 0.2271, 0.7866], ["B", 0.167, 0.4442, 0.7501], ["O", 0.0202, 0.9989, 0.9617], ["O", 0.4186, 0.1897, 0.744], ["O", 0.6855, 0.0195, 0.6764], ["O", 0.7369, 0.5484, 0.6877], ["O", 0.2104, 0.3462, 0.7551], ["Mg", 0.9797, 0.3233, 0.6598], ["Mg", 0.7073, 0.5302, 0.7668], ["O", 0.286, 0.993, 0.9278], ["O", 0.4258, 0.8566, 0.7091], ["O", 0.9054, 0.0664, 0.8651], ["O", 0.1977, 0.3301, 0.9609], ["Mg", 0.5186, 0.7553, 0.9308], ["Mg", 0.3087, 0.3236, 0.6591], ["Mg", 0.3849, 0.4978, 0.7769], ["Mg", 0.2443, 0.5811, 0.7037], ["Mg", 0.673, 0.6508, 0.662], ["O", 0.3449, 0.2474, 0.9014], ["Mg", 0.929, 0.4144, 0.8045], ["O", 0.6891, 0.3144, 0.9568], ["O", 0.8559, 0.6829, 0.6399], ["B", 0.308, 0.9867, 0.8423], ["O", 0.6758, 0.7796, 0.9019], ["Mg", 0.038, 0.1608, 0.9439], ["O", 0.4347, 0.9072, 0.772], ["Mg", 0.6653, 0.7954, 0.7897], ["N", 0.1815, 0.9884, 0.8458], ["O", 0.3329, 0.1668, 0.6421], ["O", 0.0062, 0.4527, 0.9565], ["O", 0.3497, 0.692, 0.853], ["N", 0.529, 0.1167, 0.7075], ["B", 0.0809, 0.2382, 0.6935], ["O", 0.2677, 0.4013, 0.8138], ["O", 0.6846, 0.7851, 0.6987], ["Mg", 0.2694, 0.2353, 0.7267], ["O", 0.2824, 0.9583, 0.6971], ["O", 0.8875, 0.4253, 0.9122], ["Mg", 0.8352, 0.1264, 0.831], ["Mg", 0.471, 0.305, 0.8685], ["B", 0.0079, 0.5027, 0.9279], ["O", 0.9409, 0.1458, 0.6929], ["O", 0.5304, 0.1251, 0.7938], ["O", 0.4077, 0.6229, 0.6819], ["B", 0.8518, 0.6477, 0.8077], ["O", 0.745, 0.6758, 0.8014], ["Mg", 0.6816, 0.376, 0.9176], ["O", 0.1883, 0.0908, 0.7872], ["O", 0.2841, 0.5786, 0.7453], ["O", 0.538, 0.5039, 0.9629], ["B", 0.4096, 0.9725, 0.704], ["O", 0.6611, 0.5391, 0.9202], ["O", 0.9952, 0.4962, 0.6401], ["B", 0.7453, 0.018, 0.9488], ["O", 0.3214, 0.6507, 0.6391], ["Mg", 0.4093, 0.5709, 0.8359], ["Mg", 0.4349, 0.7738, 0.7469], ["N", 0.331, 0.9144, 0.8174], ["O", 0.1337, 0.5962, 0.9172], ["B", 0.0253, 0.1682, 0.8763], ["B", 0.1304, 0.0117, 0.7605], ["O", 0.9799, 0.7403, 0.8169], ["O", 0.5168, 0.4304, 0.7801], ["O", 0.7026, 0.6352, 0.7326], ["B", 0.3969, 0.5927, 0.653], ["O", 0.7299, 0.0594, 0.9227], ["O", 0.4447, 0.2831, 0.6971], ["Mg", 0.82, 0.4677, 0.6614], ["Mg", 0.5455, 0.8257, 0.6797], ["B", 0.1431, 0.4009, 0.8114], ["O", 0.1791, 0.1969, 0.6893], ["Mg", 0.456, 0.8895, 0.8673], ["B", 0.372, 0.0644, 0.95], ["N", 0.1231, 0.8284, 0.641], ["O", 0.8111, 0.5072, 0.7341], ["Mg", 0.2456, 0.3444, 0.8917], ["O", 0.641, 0.3103, 0.8792], ["Mg", 0.957, 0.4707, 0.7185], ["B", 0.6813, 0.0723, 0.6504], ["O", 0.0252, 0.878, 0.9003], ["O", 0.1321, 0.781, 0.963], ["B", 0.4675, 0.2031, 0.7156]]}, "definitions": "The barrier for holes is the channel's valence edge less the insulator's, and that for electrons is the insulator's conduction edge less the channel's. By our own rule, the glass's valence edge passes over one filled level for every 20 anions, which in oxides usually puts it 0.2 to 0.7 eV under the highest, and with nitrogen can put it further. Its conduction edge passes over up to as many empty levels that are spread over fewer than ten atoms.", "run_times": ["r²SCAN and HSE06 on the channel's crystal (4 atoms): 11 s on 16 vCPUs (Intel Xeon).", "melt, quench and vibrations of the glass with PET-MAD, 6 runs (134 atoms): 1,848 to 1,910 s each on 4 vCPUs (AMD EPYC).", "r²SCAN relaxation of the glass in the DFT code, 6 runs (134 atoms): 339 to 821 s each on 16 vCPUs (Intel Xeon).", "levels of the glass in the DFT code, once with HSE06 and twice with dielectric-dependent PBE0, 6 runs (134 atoms): 324 to 904 s each on 16 vCPUs (AMD EPYC, Intel Xeon).", "melt and quench of the insulator on the channel with PET-MAD, 10 runs (317 atoms): 910 to 1,846 s each on 16 vCPUs (AMD EPYC, Intel Xeon).", "r²SCAN relaxation of the stack in the DFT code, 10 runs (407 atoms): 368 to 1,564 s each on 16 vCPUs (Intel Xeon)."]}